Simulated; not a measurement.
{"material": "amorphous Si₁O₁.₇₁N₀.₁₉ on GaAs", "family": "amorphous insulators on silicon, germanium and other cubic channels", "design": {"channel": "GaAs", "host": "Si", "guest": "Si", "share": 0.1, "nitrogen": 0.1}, "what": "one periodic stack of amorphous Si₁O₁.₇₁N₀.₁₉ and GaAs(001), with two interfaces", "formula": "Ga48As40N10O99Si51", "method": "A stack is periodic, with two abrupt interfaces on GaAs(001), and has no native oxide, interlayer, hydrogen or fixed charge. Both of the channel's faces end in Ga. The insulator has just enough extra anions to take the electrons of the faces' cut bonds. The insulator was melted and quenched between the faces by the learned potential PET-MAD, with every mass set to 25 u, under restraints that keep the channel whole, its back bonds free of anions, the anions apart and the film unpolarised. Then r²SCAN relaxed it for up to about eight steps at one k-point, with the channel's inner planes held, and lined up the two sides by the potentials at their atoms. The insulator's edges are medians over 6 cells of the glass alone, which PET-MAD quenched and r²SCAN relaxed. They are from PBE0 with 1/ε∞ of exact exchange, in one snapshot of PET-MAD's zero-point and 300 K vibrations. The channel's edges are HSE06's at r²SCAN's lattice, with the valence edge raised as spin–orbit coupling raises r²SCAN's. The code is our DFT code, but for the channel's lattice and spin–orbit shift and the glass's ε∞, which are VASP's.", "check_against_measurements": {"summary": "This method failed its check, against internal photoemission from one group on 12 channels and photoemission from seven groups on silicon. Between channels, a change in the insulator's conduction edge over the channel's valence edge was 0.68 eV off (root mean square), where 0.5 was allowed and predicting no change gives 0.70. A change of insulator was 0.69 eV off for electrons, against 0.64, and 0.87 for holes, against 0.92. Without silica, both were about twice as far off as predicting no change. Against internal photoemission, the conduction edges of insulators other than silica lay 0.5 eV too low on silicon, on average, and 0.5 eV too high on germanium. Barriers for holes were 0.7 eV too high on average, and Al₂O₃'s and HfO₂'s on silicon 0.9 to 2.3 eV too high. Nine of the alloy channels weren't compared, SiGe among them. The channel's gap, which the barrier for electrons subtracts, is unchecked, as are the density, the permittivity and the bonds.", "properties": {}}, "caveats": ["The potential feels no long-range field, and it sets where the ions near the interface end up, and so the interface's dipole. Melting eight pairs again in r²SCAN moved their mean barriers by up to 0.7 eV, and the standard errors leave that out.", "A stack has a gap if r²SCAN gives it over 0.3 eV at its one k-point. The others are averaged in, and the mean is unsound if they are the majority.", "By our own rule, a cell is partly crystallised if its cations' strongest Bragg peak is over half a perfect crystal's. Glassy ones have 0.15 to 0.4 of it, and some lie between.", "The hybrid's gaps of these glasses can miss those of real films by about 2 eV either way. Silica's is 9.9 eV against a measured 8.9 (Afanas'ev and Stesmans, 2000)."], "this_stack": {"electron_barrier_ev": 3.977, "hole_barrier_ev": 3.337, "r2scan_gap_at_one_k_point_ev": 1.735}, "mean_of_all_stacks": {"electron_barrier_ev": 3.853, "hole_barrier_ev": 3.462, "percent_with_a_gap": 70.0}, "partly_crystallised": false, "strongest_bragg_peak_of_the_cations": 0.199, "mean_atom_of_the_channel_faces": {"bonds_to_insulator_anions": 1.812, "bonds_to_insulator_cations": 0.188, "bonds_along_the_face": 0.0, "share_with_under_four_bonds": 0.188}, "largest_force_left_ev_angstrom": 0.065, "quench_ps": 13.8, "structure_from_learned_potential": {"lattice_angstrom": [[11.336, 0.0, 0.0], [0.0, 11.336, 0.0], [0.0, 0.0, 32.923]], "sites_fractional": [["Ga", 0.9561, 0.9694, 0.4208], ["Ga", 0.2646, 0.2396, 0.42], ["Ga", 0.0513, 0.5552, 0.4332], ["Ga", 0.2413, 0.7724, 0.4357], ["Ga", 0.4647, 0.9643, 0.4278], ["Ga", 0.7307, 0.2537, 0.4305], ["Ga", 0.4703, 0.4843, 0.4315], ["Ga", 0.7501, 0.778, 0.4387], ["As", 0.1223, 0.3791, 0.3908], ["As", 0.3861, 0.1165, 0.3801], ["As", 0.1179, 0.8763, 0.3855], ["As", 0.3659, 0.6342, 0.3915], ["As", 0.6143, 0.3803, 0.3874], ["As", 0.8625, 0.1311, 0.3874], ["As", 0.6225, 0.8727, 0.3886], ["As", 0.8719, 0.6286, 0.3953], ["Ga", 0.9972, 0.2523, 0.3456], ["Ga", 0.2463, 0.9979, 0.3425], ["Ga", 0.9932, 0.7455, 0.3453], ["Ga", 0.2502, 0.5023, 0.346], ["Ga", 0.5043, 0.2534, 0.3418], ["Ga", 0.7454, 0.0001, 0.3441], ["Ga", 0.4973, 0.7455, 0.3456], ["Ga", 0.7524, 0.5018, 0.3471], ["As", 0.125, 0.125, 0.3013], ["As", 0.375, 0.375, 0.3013], ["As", 0.125, 0.625, 0.3013], ["As", 0.375, 0.875, 0.3013], ["As", 0.625, 0.125, 0.3013], ["As", 0.875, 0.375, 0.3013], ["As", 0.625, 0.625, 0.3013], ["As", 0.875, 0.875, 0.3013], ["Ga", 0.0, 0.0, 0.2583], ["Ga", 0.25, 0.25, 0.2583], ["Ga", 0.0, 0.5, 0.2583], ["Ga", 0.25, 0.75, 0.2583], ["Ga", 0.5, 0.0, 0.2583], ["Ga", 0.75, 0.25, 0.2583], ["Ga", 0.5, 0.5, 0.2583], ["Ga", 0.75, 0.75, 0.2583], ["As", 0.125, 0.375, 0.2152], ["As", 0.375, 0.125, 0.2152], ["As", 0.125, 0.875, 0.2152], ["As", 0.375, 0.625, 0.2152], ["As", 0.625, 0.375, 0.2152], ["As", 0.875, 0.125, 0.2152], ["As", 0.625, 0.875, 0.2152], ["As", 0.875, 0.625, 0.2152], ["Ga", 0.0, 0.25, 0.1722], ["Ga", 0.25, 0.0, 0.1722], ["Ga", 0.0, 0.75, 0.1722], ["Ga", 0.25, 0.5, 0.1722], ["Ga", 0.5, 0.25, 0.1722], ["Ga", 0.75, 0.0, 0.1722], ["Ga", 0.5, 0.75, 0.1722], ["Ga", 0.75, 0.5, 0.1722], ["As", 0.125, 0.125, 0.1291], ["As", 0.375, 0.375, 0.1291], ["As", 0.125, 0.625, 0.1291], ["As", 0.375, 0.875, 0.1291], ["As", 0.625, 0.125, 0.1291], ["As", 0.875, 0.375, 0.1291], ["As", 0.625, 0.625, 0.1291], ["As", 0.875, 0.875, 0.1291], ["Ga", 0.999, 0.0064, 0.0866], ["Ga", 0.256, 0.2457, 0.0853], ["Ga", 0.9998, 0.5023, 0.0863], ["Ga", 0.248, 0.7551, 0.0839], ["Ga", 0.4934, 0.0054, 0.0865], ["Ga", 0.7447, 0.2567, 0.0861], ["Ga", 0.4946, 0.502, 0.0842], ["Ga", 0.7589, 0.7404, 0.0891], ["As", 0.1186, 0.366, 0.0461], ["As", 0.38, 0.1293, 0.0385], ["As", 0.1353, 0.9009, 0.043], ["As", 0.3721, 0.6276, 0.0375], ["As", 0.624, 0.3817, 0.04], ["As", 0.8722, 0.1356, 0.0439], ["As", 0.6132, 0.8542, 0.0535], ["As", 0.8898, 0.6388, 0.0412], ["Ga", 0.0087, 0.2441, 0.997], ["Ga", 0.2325, 0.0387, 0.9906], ["Ga", 0.9998, 0.8, 0.0005], ["Ga", 0.2123, 0.5123, 0.0059], ["Ga", 0.5015, 0.2584, 0.9939], ["Ga", 0.7534, 0.9766, 0.0209], ["Ga", 0.5182, 0.7451, 0.996], ["Ga", 0.7379, 0.5327, 0.0048], ["O", 0.0317, 0.378, 0.671], ["O", 0.6241, 0.3462, 0.6948], ["O", 0.5203, 0.6438, 0.5455], ["Si", 0.3356, 0.2943, 0.4919], ["O", 0.6457, 0.1799, 0.4693], ["O", 0.643, 0.746, 0.774], ["O", 0.2257, 0.7716, 0.5311], ["Si", 0.1181, 0.3419, 0.5357], ["O", 0.0543, 0.577, 0.6276], ["Si", 0.8662, 0.3995, 0.9247], ["O", 0.1208, 0.2002, 0.5368], ["O", 0.8987, 0.1817, 0.5208], ["O", 0.1996, 0.1187, 0.6287], ["O", 0.7017, 0.9706, 0.7566], ["Si", 0.3237, 0.7912, 0.8391], ["Si", 0.6186, 0.0492, 0.9374], ["O", 0.3617, 0.8347, 0.8843], ["O", 0.9448, 0.4611, 0.8888], ["Si", 0.9073, 0.3553, 0.6928], ["O", 0.7528, 0.0421, 0.6008], ["O", 0.0267, 0.4241, 0.7911], ["Si", 0.558, 0.2868, 0.8526], ["O", 0.9417, 0.6349, 0.8265], ["Si", 0.5191, 0.034, 0.6669], ["Si", 0.7731, 0.9067, 0.5837], ["O", 0.2713, 0.2549, 0.9072], ["O", 0.9314, 0.3385, 0.9616], ["O", 0.6393, 0.8661, 0.8323], ["Si", 0.3876, 0.337, 0.9132], ["O", 0.6388, 0.5609, 0.7223], ["N", 0.1449, 0.6569, 0.465], ["O", 0.7832, 0.5091, 0.9475], ["O", 0.5132, 0.9933, 0.9117], ["O", 0.7331, 0.5859, 0.5205], ["Si", 0.6841, 0.2427, 0.6679], ["O", 0.3611, 0.2781, 0.6494], ["O", 0.1886, 0.9062, 0.5972], ["Si", 0.287, 0.1624, 0.6644], ["Si", 0.2749, 0.8776, 0.5593], ["Si", 0.0262, 0.131, 0.8567], ["O", 0.6505, 0.653, 0.9782], ["O", 0.7944, 0.4719, 0.7743], ["Si", 0.5274, 0.7731, 0.5814], ["Si", 0.7697, 0.8968, 0.944], ["O", 0.1836, 0.4531, 0.8467], ["O", 0.9891, 0.6724, 0.9047], ["O", 0.8834, 0.5339, 0.5793], ["O", 0.0253, 0.001, 0.5018], ["Si", 0.9263, 0.8918, 0.5042], ["Si", 0.8968, 0.3735, 0.7812], ["O", 0.0152, 0.0542, 0.5807], ["O", 0.6535, 0.9427, 0.9729], ["N", 0.2896, 0.0171, 0.9369], ["Si", 0.5574, 0.7548, 0.8142], ["O", 0.2169, 0.867, 0.8211], ["Si", 0.0134, 0.1076, 0.5355], ["O", 0.4731, 0.4254, 0.7534], ["O", 0.4597, 0.266, 0.5136], ["N", 0.6359, 0.1144, 0.6887], ["Si", 0.6913, 0.984, 0.7071], ["O", 0.8513, 0.8374, 0.7994], ["O", 0.6056, 0.1294, 0.5477], ["Si", 0.1389, 0.3604, 0.8127], ["Si", 0.1061, 0.5041, 0.667], ["N", 0.8672, 0.8823, 0.4571], ["O", 0.5248, 0.0456, 0.6177], ["O", 0.4029, 0.2015, 0.7458], ["Si", 0.7149, 0.8662, 0.7895], ["O", 0.0805, 0.2483, 0.8358], ["Si", 0.777, 0.548, 0.7334], ["Si", 0.3211, 0.0287, 0.4859], ["Si", 0.6327, 0.1159, 0.5953], ["O", 0.0449, 0.7551, 0.7636], ["N", 0.3241, 0.9104, 0.4532], ["O", 0.7863, 0.3678, 0.5367], ["O", 0.4534, 0.4849, 0.6766], ["O", 0.0312, 0.9771, 0.6539], ["O", 0.429, 0.809, 0.8066], ["O", 0.09, 0.1147, 0.9002], ["O", 0.2728, 0.0714, 0.8556], ["O", 0.0956, 0.5519, 0.971], ["O", 0.6036, 0.166, 0.9633], ["Si", 0.3661, 0.4209, 0.6442], ["O", 0.2807, 0.9968, 0.5316], ["Si", 0.5522, 0.1587, 0.5041], ["O", 0.867, 0.8504, 0.6166], ["O", 0.5375, 0.5222, 0.4794], ["O", 0.8409, 0.3355, 0.4585], ["O", 0.6315, 0.7399, 0.475], ["O", 0.0916, 0.5909, 0.5459], ["O", 0.4049, 0.8418, 0.5741], ["Si", 0.4029, 0.3183, 0.7748], ["O", 0.0807, 0.3937, 0.5795], ["O", 0.4269, 0.8291, 0.9616], ["O", 0.8867, 0.1278, 0.8637], ["Si", 0.7645, 0.4952, 0.5569], ["N", 0.2483, 0.3134, 0.78], ["O", 0.5372, 0.6318, 0.8373], ["O", 0.6448, 0.2408, 0.62], ["N", 0.6519, 0.8335, 0.5771], ["O", 0.4722, 0.0461, 0.4855], ["O", 0.8373, 0.9255, 0.5396], ["O", 0.3823, 0.0607, 0.6771], ["O", 0.2121, 0.6108, 0.9088], ["O", 0.5069, 0.6704, 0.6167], ["O", 0.8444, 0.304, 0.8191], ["Si", 0.7065, 0.6311, 0.9256], ["O", 0.5744, 0.591, 0.9128], ["O", 0.4643, 0.2832, 0.8168], ["Si", 0.2676, 0.5454, 0.8695], ["Si", 0.2338, 0.1152, 0.9018], ["Si", 0.0237, 0.6932, 0.7189], ["Si", 0.2592, 0.183, 0.7507], ["Si", 0.5229, 0.5533, 0.5893], ["O", 0.3605, 0.3659, 0.4484], ["O", 0.7494, 0.7716, 0.9249], ["Si", 0.0253, 0.5271, 0.5835], ["O", 0.1037, 0.777, 0.959], ["O", 0.6085, 0.4209, 0.8555], ["O", 0.9949, 0.7741, 0.5176], ["N", 0.2721, 0.1678, 0.4726], ["O", 0.7735, 0.6089, 0.8804], ["Si", 0.5465, 0.4546, 0.7117], ["O", 0.1175, 0.1435, 0.9813], ["O", 0.2274, 0.064, 0.775], ["Si", 0.9192, 0.8894, 0.6601], ["O", 0.8638, 0.6632, 0.745], ["O", 0.4946, 0.2571, 0.8952], ["O", 0.4212, 0.4582, 0.5994], ["O", 0.2486, 0.3765, 0.5192], ["Si", 0.1005, 0.6529, 0.9354], ["O", 0.7846, 0.307, 0.9003], ["O", 0.6507, 0.4914, 0.5871], ["O", 0.663, 0.1922, 0.8473], ["O", 0.9726, 0.7787, 0.6847], ["O", 0.011, 0.3823, 0.505], ["Si", 0.8806, 0.3159, 0.5044], ["O", 0.9125, 0.3011, 0.739], ["O", 0.8685, 0.8961, 0.9806], ["Si", 0.9262, 0.722, 0.7881], ["O", 0.293, 0.6524, 0.8386], ["Si", 0.9126, 0.5951, 0.8729], ["O", 0.058, 0.0229, 0.8269], ["Si", 0.395, 0.9149, 0.9239], ["Si", 0.1097, 0.0148, 0.6152], ["Si", 0.5284, 0.5299, 0.8715], ["O", 0.8257, 0.2637, 0.6679], ["Si", 0.7958, 0.2341, 0.8578], ["O", 0.574, 0.9133, 0.6882], ["Si", 0.6065, 0.6257, 0.5022], ["O", 0.8178, 0.9467, 0.6889], ["O", 0.2372, 0.469, 0.6516], ["Si", 0.114, 0.6968, 0.5144], ["N", 0.0999, 0.5785, 0.7096], ["O", 0.2066, 0.1845, 0.7051], ["Si", 0.1978, 0.007, 0.8189], ["N", 0.3914, 0.4697, 0.8846], ["O", 0.7489, 0.0149, 0.9161], ["O", 0.4112, 0.3572, 0.9615], ["O", 0.8414, 0.4842, 0.6957]]}, "structure_after_r2scan": {"lattice_angstrom": [[11.336, 0.0, 0.0], [0.0, 11.336, 0.0], [0.0, 0.0, 32.923]], "sites_fractional": [["Ga", 0.9581, 0.967, 0.4217], ["Ga", 0.2663, 0.2364, 0.4195], ["Ga", 0.0535, 0.5508, 0.4316], ["Ga", 0.2451, 0.7684, 0.4357], ["Ga", 0.4692, 0.962, 0.4263], ["Ga", 0.7358, 0.2514, 0.4298], ["Ga", 0.4722, 0.4796, 0.4301], ["Ga", 0.7519, 0.7738, 0.4386], ["As", 0.1236, 0.3762, 0.3906], ["As", 0.3873, 0.1141, 0.3793], ["As", 0.1192, 0.8744, 0.386], ["As", 0.3684, 0.6318, 0.3911], ["As", 0.6174, 0.3777, 0.387], ["As", 0.8652, 0.1281, 0.3871], ["As", 0.6253, 0.8697, 0.388], ["As", 0.8735, 0.6262, 0.395], ["Ga", 0.9978, 0.2515, 0.3454], ["Ga", 0.245, 0.9964, 0.3426], ["Ga", 0.9932, 0.7453, 0.3455], ["Ga", 0.2506, 0.5014, 0.3459], ["Ga", 0.5045, 0.253, 0.3418], ["Ga", 0.7456, 0.9988, 0.3441], ["Ga", 0.4976, 0.7449, 0.3453], ["Ga", 0.7534, 0.5017, 0.3469], ["As", 0.125, 0.125, 0.3013], ["As", 0.375, 0.375, 0.3013], ["As", 0.125, 0.625, 0.3013], ["As", 0.375, 0.875, 0.3013], ["As", 0.625, 0.125, 0.3013], ["As", 0.875, 0.375, 0.3013], ["As", 0.625, 0.625, 0.3013], ["As", 0.875, 0.875, 0.3013], ["Ga", 0.0, 0.0, 0.2583], ["Ga", 0.25, 0.25, 0.2583], ["Ga", 0.0, 0.5, 0.2583], ["Ga", 0.25, 0.75, 0.2583], ["Ga", 0.5, 0.0, 0.2583], ["Ga", 0.75, 0.25, 0.2583], ["Ga", 0.5, 0.5, 0.2583], ["Ga", 0.75, 0.75, 0.2583], ["As", 0.125, 0.375, 0.2152], ["As", 0.375, 0.125, 0.2152], ["As", 0.125, 0.875, 0.2152], ["As", 0.375, 0.625, 0.2152], ["As", 0.625, 0.375, 0.2152], ["As", 0.875, 0.125, 0.2152], ["As", 0.625, 0.875, 0.2152], ["As", 0.875, 0.625, 0.2152], ["Ga", 0.0, 0.25, 0.1722], ["Ga", 0.25, 0.0, 0.1722], ["Ga", 0.0, 0.75, 0.1722], ["Ga", 0.25, 0.5, 0.1722], ["Ga", 0.5, 0.25, 0.1722], ["Ga", 0.75, 0.0, 0.1722], ["Ga", 0.5, 0.75, 0.1722], ["Ga", 0.75, 0.5, 0.1722], ["As", 0.125, 0.125, 0.1291], ["As", 0.375, 0.375, 0.1291], ["As", 0.125, 0.625, 0.1291], ["As", 0.375, 0.875, 0.1291], ["As", 0.625, 0.125, 0.1291], ["As", 0.875, 0.375, 0.1291], ["As", 0.625, 0.625, 0.1291], ["As", 0.875, 0.875, 0.1291], ["Ga", 0.001, 0.0043, 0.0863], ["Ga", 0.2574, 0.2442, 0.0852], ["Ga", 0.0012, 0.5008, 0.0863], ["Ga", 0.2501, 0.7529, 0.0837], ["Ga", 0.4948, 0.0042, 0.0863], ["Ga", 0.7467, 0.2546, 0.0857], ["Ga", 0.4961, 0.5005, 0.084], ["Ga", 0.7606, 0.7386, 0.0888], ["As", 0.1191, 0.3637, 0.0461], ["As", 0.3821, 0.1272, 0.0381], ["As", 0.139, 0.8989, 0.0426], ["As", 0.3736, 0.6251, 0.037], ["As", 0.6261, 0.3794, 0.0395], ["As", 0.875, 0.1326, 0.043], ["As", 0.6137, 0.8517, 0.0531], ["As", 0.893, 0.6371, 0.0405], ["Ga", 0.0129, 0.2405, 0.9966], ["Ga", 0.2359, 0.0351, 0.9899], ["Ga", 0.0049, 0.7956, 0.9999], ["Ga", 0.2136, 0.5092, 0.0058], ["Ga", 0.5051, 0.255, 0.9934], ["Ga", 0.757, 0.9716, 0.0209], ["Ga", 0.5225, 0.7412, 0.9956], ["Ga", 0.7419, 0.5291, 0.0044], ["O", 0.038, 0.3646, 0.6692], ["O", 0.6308, 0.333, 0.6947], ["O", 0.5257, 0.6305, 0.5447], ["Si", 0.3444, 0.2881, 0.4907], ["O", 0.6574, 0.1723, 0.4689], ["O", 0.648, 0.7351, 0.7728], ["O", 0.2248, 0.7725, 0.5273], ["Si", 0.1266, 0.331, 0.5341], ["O", 0.0617, 0.5648, 0.6261], ["Si", 0.8707, 0.3953, 0.9242], ["O", 0.1279, 0.1892, 0.5349], ["O", 0.9076, 0.1718, 0.5163], ["O", 0.2023, 0.108, 0.6284], ["O", 0.7038, 0.9593, 0.7548], ["Si", 0.3309, 0.7861, 0.8384], ["Si", 0.6232, 0.0439, 0.9379], ["O", 0.3699, 0.8307, 0.8833], ["O", 0.949, 0.4567, 0.8881], ["Si", 0.9141, 0.342, 0.6915], ["O", 0.7554, 0.0298, 0.6004], ["O", 0.0317, 0.4147, 0.7896], ["Si", 0.5629, 0.2802, 0.8526], ["O", 0.9452, 0.6272, 0.8255], ["Si", 0.523, 0.0212, 0.6655], ["Si", 0.7745, 0.8948, 0.5828], ["O", 0.2759, 0.2493, 0.9064], ["O", 0.9356, 0.3344, 0.9611], ["O", 0.6478, 0.857, 0.8308], ["Si", 0.3916, 0.3319, 0.9127], ["O", 0.6458, 0.5496, 0.7201], ["N", 0.1473, 0.651, 0.4632], ["O", 0.7878, 0.5048, 0.947], ["O", 0.5179, 0.9901, 0.9116], ["O", 0.738, 0.5735, 0.518], ["Si", 0.6894, 0.2302, 0.667], ["O", 0.3683, 0.264, 0.6481], ["O", 0.1899, 0.8987, 0.5949], ["Si", 0.2921, 0.1503, 0.6636], ["Si", 0.2786, 0.8707, 0.5578], ["Si", 0.0316, 0.125, 0.8564], ["O", 0.6547, 0.6487, 0.9777], ["O", 0.7993, 0.4591, 0.7725], ["Si", 0.5299, 0.761, 0.5804], ["Si", 0.7741, 0.8919, 0.9439], ["O", 0.1887, 0.4485, 0.8448], ["O", 0.9922, 0.6684, 0.904], ["O", 0.8926, 0.5293, 0.5762], ["O", 0.032, 0.9874, 0.5015], ["Si", 0.9292, 0.8811, 0.5038], ["Si", 0.9025, 0.3619, 0.7798], ["O", 0.0177, 0.0492, 0.5797], ["O", 0.6569, 0.9359, 0.9726], ["N", 0.2939, 0.0111, 0.9363], ["Si", 0.5636, 0.7469, 0.8133], ["O", 0.2231, 0.861, 0.8206], ["Si", 0.0191, 0.0978, 0.5338], ["O", 0.4819, 0.4149, 0.7533], ["O", 0.4706, 0.2614, 0.511], ["N", 0.6409, 0.1008, 0.6868], ["Si", 0.6947, 0.9704, 0.7054], ["O", 0.8583, 0.828, 0.7959], ["O", 0.6107, 0.1199, 0.5468], ["Si", 0.1444, 0.3532, 0.8117], ["Si", 0.1133, 0.4904, 0.6653], ["N", 0.8685, 0.8777, 0.4568], ["O", 0.5272, 0.0344, 0.6163], ["O", 0.4092, 0.1924, 0.7456], ["Si", 0.7209, 0.8555, 0.7876], ["O", 0.0864, 0.2419, 0.8354], ["Si", 0.7834, 0.5351, 0.7316], ["Si", 0.3284, 0.0229, 0.4851], ["Si", 0.6361, 0.1048, 0.5946], ["O", 0.0524, 0.7411, 0.7619], ["N", 0.3297, 0.9061, 0.452], ["O", 0.7992, 0.3582, 0.5355], ["O", 0.4586, 0.4702, 0.6763], ["O", 0.0322, 0.9642, 0.652], ["O", 0.4359, 0.8031, 0.8057], ["O", 0.0952, 0.108, 0.8999], ["O", 0.2775, 0.0659, 0.8549], ["O", 0.0981, 0.5488, 0.9706], ["O", 0.6083, 0.1605, 0.9639], ["Si", 0.3735, 0.407, 0.6432], ["O", 0.2937, 0.9914, 0.5314], ["Si", 0.5612, 0.1515, 0.5029], ["O", 0.8665, 0.8353, 0.6158], ["O", 0.5405, 0.5136, 0.4779], ["O", 0.8482, 0.3339, 0.4566], ["O", 0.6333, 0.7305, 0.4739], ["O", 0.1031, 0.5836, 0.5449], ["O", 0.404, 0.8241, 0.5739], ["Si", 0.4091, 0.3092, 0.7747], ["O", 0.0852, 0.3836, 0.5773], ["O", 0.4317, 0.823, 0.9605], ["O", 0.8923, 0.1219, 0.8638], ["Si", 0.7738, 0.486, 0.5548], ["N", 0.2543, 0.3051, 0.7792], ["O", 0.5427, 0.6255, 0.8371], ["O", 0.6483, 0.2297, 0.6192], ["N", 0.6522, 0.8248, 0.574], ["O", 0.4797, 0.0413, 0.4835], ["O", 0.8427, 0.9159, 0.5397], ["O", 0.3863, 0.0474, 0.6761], ["O", 0.2137, 0.6038, 0.9077], ["O", 0.5165, 0.6582, 0.6159], ["O", 0.8501, 0.2938, 0.818], ["Si", 0.7107, 0.6261, 0.9253], ["O", 0.5789, 0.5848, 0.9125], ["O", 0.4688, 0.2744, 0.8169], ["Si", 0.2718, 0.5398, 0.8686], ["Si", 0.239, 0.1096, 0.9013], ["Si", 0.0299, 0.6788, 0.7172], ["Si", 0.2655, 0.1748, 0.7501], ["Si", 0.5324, 0.5409, 0.5886], ["O", 0.3632, 0.361, 0.447], ["O", 0.754, 0.767, 0.9246], ["Si", 0.034, 0.5184, 0.5816], ["O", 0.1079, 0.7731, 0.9581], ["O", 0.6127, 0.4147, 0.855], ["O", 0.9928, 0.7593, 0.5159], ["N", 0.2803, 0.162, 0.4716], ["O", 0.7771, 0.6043, 0.8799], ["Si", 0.5532, 0.442, 0.7112], ["O", 0.1263, 0.1452, 0.9807], ["O", 0.2319, 0.0562, 0.7743], ["Si", 0.9221, 0.8747, 0.6588], ["O", 0.8714, 0.6495, 0.7433], ["O", 0.5002, 0.2524, 0.8954], ["O", 0.4319, 0.4448, 0.5989], ["O", 0.2582, 0.3674, 0.5192], ["Si", 0.1038, 0.6487, 0.9346], ["O", 0.7897, 0.3025, 0.8995], ["O", 0.6611, 0.4813, 0.5856], ["O", 0.6681, 0.1859, 0.8472], ["O", 0.9779, 0.7648, 0.6832], ["O", 0.0225, 0.372, 0.5022], ["Si", 0.891, 0.3083, 0.502], ["O", 0.9189, 0.2887, 0.7378], ["O", 0.8724, 0.8917, 0.9806], ["Si", 0.9328, 0.7113, 0.7863], ["O", 0.2998, 0.6475, 0.8383], ["Si", 0.9161, 0.5903, 0.8723], ["O", 0.0629, 0.0167, 0.8266], ["Si", 0.4004, 0.9103, 0.9232], ["Si", 0.1113, 0.0061, 0.614], ["Si", 0.5329, 0.5236, 0.8712], ["O", 0.8311, 0.251, 0.6668], ["Si", 0.801, 0.2276, 0.8574], ["O", 0.578, 0.8999, 0.6862], ["Si", 0.6106, 0.6156, 0.5011], ["O", 0.8216, 0.9315, 0.688], ["O", 0.2438, 0.4546, 0.6491], ["Si", 0.1166, 0.6894, 0.5126], ["N", 0.1086, 0.5661, 0.7076], ["O", 0.2136, 0.1751, 0.7044], ["Si", 0.2027, 0.0008, 0.8185], ["N", 0.3954, 0.4637, 0.8838], ["O", 0.7534, 0.0108, 0.9164], ["O", 0.4139, 0.3523, 0.961], ["O", 0.8488, 0.4714, 0.6941]]}, "definitions": "The barrier for holes is the channel's valence edge less the insulator's, and that for electrons is the insulator's conduction edge less the channel's. By our own rule, the glass's valence edge passes over one filled level for every 20 anions, which in oxides usually puts it 0.2 to 0.7 eV under the highest, and with nitrogen can put it further. Its conduction edge passes over up to as many empty levels that are spread over fewer than ten atoms.", "run_times": ["r²SCAN and HSE06 on the channel's crystal in our DFT code (8 atoms): 46 s on 16 vCPUs (Intel Xeon).", "melt, quench and vibrations of the glass with PET-MAD, 6 runs (119 atoms): 1,652 to 2,579 s each on 4 vCPUs (AMD EPYC).", "r²SCAN relaxation of the glass in our DFT code, 6 runs (119 atoms): 101 to 241 s each on 16 vCPUs (AMD EPYC, Intel Xeon).", "levels of the glass in our DFT code, once with HSE06 and twice with dielectric-dependent PBE0, 6 runs (119 atoms): 208 to 285 s each on 16 vCPUs (AMD EPYC).", "melt and quench of the insulator on the channel with PET-MAD, 10 runs (248 atoms): 570 to 1,931 s each on 16 vCPUs (AMD EPYC, Intel Xeon).", "r²SCAN relaxation of the stack in our DFT code, 10 runs (248 atoms): 221 to 701 s each on 16 vCPUs (AMD EPYC, Intel Xeon)."]}